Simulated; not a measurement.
{"material": "amorphous Si₅₃Y₃₀Al₁₇ oxide", "nominal_atomic_percent": {"Al": 6.15, "O": 63.83, "Si": 19.17, "Y": 10.85}, "how_its_cells_were_made": "The learned potential PET-MAD-S 1.6 cooled 6 melts of about 100 atoms (starting temperature 4000 to 4100 K) at 87 to 91 K/ps, with its pressure corrected to DFT's, to 45% of their starting temperature, and then to 300 K in a few ps. VASP, in r²SCAN+rVV10 without spin, then relaxed each glass's atoms and volume at 0 K. Springs kept the hot anions from pairing. So fast a quench leaves more disorder than a real glass has, and the composition may really crystallise or unmix.", "cell": "Number 4 of 6. One cell's values scatter about the glass's.", "atoms_in_the_cell": {"Al": 7, "O": 65, "Si": 19, "Y": 11}, "structure": {"method": "A learned potential's quench, last relaxed in r²SCAN+rVV10 by our DFT code.", "cubic_cell_side_angstrom": 11.061, "positions_angstrom": {"Al": [[10.68, 10.15, 6.68], [10.1, 1.82, 5.39], [7.11, 3.32, 7.79], [6.81, 7.17, 4.15], [2.2, 7.26, 0.46], [1.98, 8.79, 8.46], [7.38, 0.8, 3.92]], "O": [[8.52, 4.28, 2.84], [1.0, 7.9, 4.41], [6.25, 5.5, 4.5], [4.33, 4.49, 7.68], [6.55, 3.28, 6.07], [4.32, 3.64, 4.69], [7.41, 10.47, 4.93], [5.25, 10.67, 2.15], [0.22, 10.0, 3.03], [2.42, 0.49, 2.94], [4.05, 6.17, 5.6], [9.05, 9.73, 9.56], [4.46, 1.62, 6.39], [7.85, 0.72, 2.23], [4.81, 5.55, 10.06], [8.17, 6.75, 3.22], [9.62, 6.03, 6.07], [9.99, 0.71, 6.83], [10.89, 3.77, 1.04], [6.75, 8.6, 9.76], [1.03, 10.31, 5.73], [3.35, 3.42, 9.9], [0.23, 1.06, 1.54], [3.21, 9.26, 4.54], [6.94, 1.06, 10.48], [2.31, 8.37, 6.78], [2.45, 3.2, 1.31], [10.07, 5.38, 8.68], [7.69, 5.02, 7.39], [5.42, 8.07, 3.77], [3.28, 0.99, 0.11], [10.34, 3.52, 5.66], [7.1, 7.99, 5.72], [2.67, 10.26, 9.06], [3.86, 5.6, 3.1], [0.18, 9.23, 8.33], [7.94, 3.34, 0.32], [1.14, 2.01, 10.27], [8.6, 7.41, 8.2], [0.32, 10.46, 10.61], [7.72, 9.79, 7.51], [1.83, 8.35, 1.84], [3.97, 7.34, 0.82], [4.69, 9.9, 10.74], [9.56, 9.13, 5.86], [8.4, 8.79, 1.09], [1.97, 5.51, 6.98], [8.62, 2.89, 8.55], [5.35, 2.83, 0.84], [1.02, 4.62, 3.29], [10.54, 7.95, 10.76], [8.96, 6.1, 0.8], [6.47, 5.56, 1.56], [10.49, 7.55, 2.28], [5.08, 10.19, 7.14], [1.8, 5.6, 0.84], [4.22, 7.13, 7.84], [11.05, 1.38, 3.98], [9.73, 1.48, 10.56], [4.52, 0.97, 8.96], [6.68, 1.37, 7.66], [5.79, 1.64, 4.09], [2.25, 7.75, 9.84], [8.55, 2.02, 4.48], [6.04, 3.37, 9.37]], "Si": [[7.98, 9.35, 5.91], [7.94, 8.74, 8.75], [5.21, 0.68, 7.52], [3.52, 5.83, 7.12], [10.59, 9.28, 9.86], [7.97, 5.6, 2.06], [1.85, 9.01, 5.35], [4.64, 5.23, 4.4], [9.5, 7.65, 1.0], [6.6, 2.6, 10.88], [0.83, 0.44, 2.98], [4.6, 4.21, 9.24], [5.3, 2.53, 5.37], [1.17, 4.38, 1.73], [0.6, 8.44, 2.89], [2.57, 2.44, 10.9], [9.04, 5.94, 7.6], [3.79, 10.98, 9.96], [0.11, 0.96, 10.99]], "Y": [[8.28, 4.39, 5.09], [4.72, 7.78, 9.86], [0.55, 5.25, 5.37], [4.0, 8.93, 2.47], [8.52, 0.82, 8.67], [4.74, 8.48, 5.95], [4.48, 5.11, 1.16], [9.31, 2.37, 2.14], [9.71, 3.94, 10.17], [6.91, 10.34, 0.75], [4.27, 1.44, 2.36]]}}, "density": {"method": "The volume that VASP's r²SCAN+rVV10 gave after the learned potential's quench.", "known_error": "It was 4% from the measured density (root mean square) in 45 oxide glasses and dense films.", "g_per_cm3": 3.36}, "thermal_conductivity": {"method": "Calculated by the harmonic theory of Allen and Feldman, in r²SCAN+rVV10 without spin, by our plane-wave PAW DFT code. That relaxed the cell's atoms again at its volume, to 0.003 eV/Å, and found its force constants by perturbation theory, at 500 eV and Γ. They were interpolated to 4×4×4 wavevectors, with the long-ranged forces of the Born charges. A mode's diffusivity sums its couplings to the others by the heat flux, and we gave that sum's delta function a Gaussian's standard deviation of 1.3 meV, which is four spacings of the lower half of the modes. The modes have Bose–Einstein statistics, and the structure is frozen at every temperature. Anharmonicity, the long free paths of sound waves, any electrons' heat and a film's interfaces are left out.", "known_error": "It usually reads low, and it failed its check on films. For about 55 bulk oxide glasses at room temperature, it gave a median 0.8 of the measured value, and 0.65 to 1.1 for eight in ten. About a quarter of those were measured as diffusivities, which we multiplied by our own heat capacities. For 19 oxide and nitride films the median was 0.8 too, but that range was 0.5 to 1.6, and it predicted the changes between one laboratory's films no better than assuming none. In–Zn and In–Ga–Zn oxides read 0.45 to 0.75, and no oxide of Hf or Zr could be checked. Other temperatures are nearly unchecked, and the cold values can be much lower still, as Si₃N₄'s was at 100 K.", "at_300_k_w_per_m_k": 0.792, "along_x_y_and_z_at_300_k_w_per_m_k": [0.699, 0.821, 0.854], "by_temperature_w_per_m_k": {"100 K": 0.407, "150 K": 0.558, "200 K": 0.662, "250 K": 0.736, "300 K": 0.792, "400 K": 0.866, "500 K": 0.912, "600 K": 0.941}}, "dielectric_response": {"method": "Perturbation theory in r²SCAN+rVV10 by our DFT code, on a shifted 2×2×2 mesh, with the ions' part from the harmonic modes at Γ. One soft mode can dominate that part in a cell.", "known_error": "These weren't themselves checked against measurements. In 356 oxide cells both constants were a median 2% above those of a method in VASP, whose static constant erred by about 25% against measured oxides. That one was 1.6 to 1.8 times too high for five of nine films with much La or Zr, and only 0.4 to 0.6 of the four highest measured constants, those of Nb₂O₅, SrTa₂O₆, LaLuO₃ and a bismuth borate.", "electronic_dielectric_constant": 2.79, "static_dielectric_constant": 8.53, "mean_born_charges_e": {"Al": 2.72, "O": -1.86, "Si": 3.28, "Y": 3.58}}, "run_times": ["r²SCAN+rVV10 relaxation, perturbation theory with a field and Allen–Feldman sums in our DFT code (102 atoms): 435 s on 16 vCPUs (AMD EPYC)."]}